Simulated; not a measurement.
{"title": "First ligand exchange, on α-cristobalite SiO₂(101) with 4.9 single silanols per nm²: AlBr₃ monomer binds at O–H and loses Br as HBr", "sort": "first ligand exchange", "process": "Steps of this sort occur in a precursor's half-cycle of atomic layer deposition. These molecules and this surface are one of many combinations that were calculated for comparison, and need not be a working process.", "equation": "O–H* + AlBr₃ → O–AlBr₂* + HBr", "notation": "A star marks what is bound to the surface. AlBr₃ arrives as a monomer. Such compounds can form dimers or chains, and the energies leave out what it takes to part those.", "surface": "α-cristobalite SiO₂(101) with 4.9 single silanols per nm²", "molecules": ["AlBr₃, aluminium tribromide", "HBr, hydrogen bromide"], "series": [{"series": "on several surfaces: AlBr₃ monomer binds at X–H and loses Br as HBr", "what_changes": "the surface", "here": "α-cristobalite SiO₂(101) with 4.9 single silanols per nm²"}, {"series": "on α-cristobalite SiO₂(101) with 4.9 single silanols per nm²: MBr₃ binds at O–H and loses Br as HBr", "what_changes": "the central atom M", "here": "Al (monomer)"}, {"series": "on α-cristobalite SiO₂(101) with 4.9 single silanols per nm²: AlL₃ binds at O–H and loses L as HL", "what_changes": "the ligand L", "here": "Br (monomer)"}], "method": {"slab": "The slab was cut from the bulk crystal, with two sheets of tetrahedra. Its lowest layers are held at the bulk's places, and their cut bonds are capped with H. Its top was annealed with the learned potential PET-MAD-S 1.6, and r²SCAN+rVV10 then chose among several forms. The cell has r²SCAN+rVV10's own lattice constants. For this record DFT relaxed all but the 40 held atoms of the slab's 112 (Si₃₂H₁₆O₆₄), in a periodic cell of 12.86 by 12.86 Å at 99° (1.63 nm²) that is 25 Å high. Any DFT that went into making the slab beforehand, as for its lattice constants, was done in our DFT code, another plane-wave PAW code.", "dft": "Plane-wave PAW DFT in VASP 6.6.1, with a cutoff of 500 eV, the Γ point alone, Gaussian smearing of 0.01 eV and a dipole correction. Each gas is one molecule in a box, at the same cutoff. The PAW datasets are VASP's Al, Br_GW, H_GW, O_GW_new and Si, whose projectors are applied in real space on slabs. Structures were converged on r²SCAN+rVV10's own forces, to 0.03 eV/Å unless a doubt says otherwise, by our optimiser, in which a learned potential only chooses the next point. Each energy is then a single point from a fresh start, with its total moment held at a whole number. Where a closed shell on a slab had orbitals that polarise easily, or a narrow gap, a start with opposed moments was tried too, and a triplet if that won, if the gap was narrow or, in r²SCAN+rVV10, if one atom had filled and empty levels close together. A molecule with a small gap was tried at other total moments. Other methods began from r²SCAN+rVV10's moments, and on a slab kept an open shell's total. The lowest state is given, and that search can miss a lower one. The values in HSE06-D3(BJ), rev-vdW-DF2 and RPBE are such single points on r²SCAN+rVV10's structures, and not those methods' own minima or saddles. RPBE has no dispersion term, so can put a state that dispersion binds, as it does a large adsorbed molecule, far too high. Short launches in RPBE start each run, seed its spins, and print the charges of r²SCAN+rVV10's orbitals, which they then hold still. Their energies and forces, of which VASP can warn, aren't used.", "search": "Paths were searched with the potential PET-MAD (PET-MAD-S 1.6, learned from r²SCAN without spin), with D3(BJ) added. From 16 choices of reacting atoms it relaxed 219 poses with the bonds half made, tried to climb from 32 of them to saddles, and drove the bonds from 20 other starts, and found 35 paths, repeats included. The choices were of these sorts: at an OH bonded to one Si, with that group's own hydrogen; at an OH bonded to one Si, with the proton of a neighbour, an OH bonded to one Si; at an OH bonded to one Si, with that group's own hydrogen, from a start that also touches an OH bonded to one Si. A second learned potential made 166 further searches for saddles and relaxed 200 poses of the adsorbed gas. 9 of the lowest paths were then tried in DFT. The record gives one that runs downhill from the gas if there is one, and otherwise the lowest, preferring those without side reactions. Each saddle has a negative curvature in DFT, and was followed down on both sides. A lower path, or another reaction altogether, may exist. Any barrier between the gas and the path's start wasn't searched for in DFT.", "clusters": "A value “on a cluster” is the slab's in HSE06-D3(BJ), plus the named method's less HSE06-D3(BJ)'s on H12AlBr3O3Si3, which is cut from each structure around the reacting atoms, with H on its 9 cut bonds. A gas is its own cluster. Those runs are PySCF's, all-electron and scalar-relativistic (X2C), with density fitting and no counterpoise correction. The functionals are in x2c-TZVPPall with added diffuse functions, and the VV10 and rVV10 terms are evaluated on densities that were converged without them. Whatever the cluster leaves out, such as most of a molecule's binding by dispersion, stays the hybrid's. As a test of the cut, the change from r²SCAN+rVV10 to HSE06-D3(BJ) in the barrier differs by 0.00 eV between cluster and slab, or 1% of that value. In six other cases, ωB97M-V's values on a cluster lay a mean 0.07 eV (6%) from its values on the whole slab in our DFT code, mostly binding more, and 0.19 eV (25%) for one adsorption.", "zero_point_terms": "They are harmonic, from the vibrations of 10 atoms at and around the reacting bonds, with all the others held. Each is for r²SCAN+rVV10's own states, and needn't suit a method whose value is between others. DFT's are from central differences of 0.03 Å, which soften the turning of an X–H, so that a free H₂'s or HF's reads up to about 200i cm⁻¹. "}, "known_errors": ["This sort of step missed our check against measurements. Against 4 measured apparent activation energies, of silanes with silica's OH and of water with Al–CH₃, with zero-point terms added, r²SCAN+rVV10 was off by 0.27 eV on average (31% of their mean size), and too low in 2. On the same structures the error was 0.26 eV (30%) in HSE06-D3(BJ), 0.28 eV (33%) in rev-vdW-DF2, 0.48 eV (56%) in RPBE. Of 5 differences over 0.3 eV between those cases, r²SCAN+rVV10 had the right sign in 3, and was off by 0.45 eV (55%) on average. One reference was measured in supercritical CO₂, and one is our slope through two measured rates. No barrier of a metal precursor, or on a nitride, was checked. As a rough test of energies, one molecule's ligand exchanges in r²SCAN+rVV10 released this share of a whole cycle's measured heat, which includes the film's condensation: 72% for Al₂O₃. These checks, and any counts of repeated searches, are from calculations in our DFT code, another code. On our DFT code's structures for 81 cases, VASP's barriers and energies differed from that code's by a mean 0.016 eV in r²SCAN+rVV10 (1.4% of their mean size), by 0.009 eV or less in HSE06-D3(BJ) and RPBE (under 1%), and by 0.031 eV in rev-vdW-DF2 (3%). In the 38 quickest of 64 cases that were repeated whole, r²SCAN+rVV10's values differed by a median 0.013 eV (1%). But three of those searches ended with another path or site, and had values up to fourfold, or 1.5 eV, apart.", "In 97 random steps of this kind, searched with one potential, a second search with twice the tries found a path more than 0.1 eV lower, or one with no barrier, in 16, where barriers averaged 0.9 eV. Three slower ones hadn't ended, and neither search can find a mechanism that wasn't among its routes.", "In our DFT code, a finer k-mesh moved barriers and reaction energies by under 0.01 eV on average (under 1%), and by 0.17 eV at most.", "Energies are electronic ones, extrapolated to no smearing, with no zero-point, thermal or entropy terms and no spin–orbit coupling. They hold for this slab and coverage, and the slab's size wasn't varied for this case."], "doubts": ["Some of these results are doubtful; see the notes after them."], "reacting_bonds": {"site_and_mechanism": "at an OH bonded to one Si, with that group's own hydrogen, from a start that also touches an OH bonded to one Si", "bonds_to_form": ["H102–Br114", "Al113–O98"], "bonds_to_break": ["O98–H102"], "pairs_that_the_search_drew_together": ["Al113–O105"], "bonds_free_to_break_or_stay": ["Al113–Br114"]}, "outcome": "Two saddles were found on the path.", "values": [{"quantity": "barrier", "definition": "The energy of saddle 1 less that of the adsorbed complex. It's the path's largest rise from a minimum to a later saddle. The path itself starts 0.13 eV above the latter, and no barrier between those two was calculated. In RPBE and ωB97M-V on a cluster, another of the path's saddles or minima gives a larger value, which is the one given.", "eV": {"r²SCAN+rVV10": 0.63, "HSE06-D3(BJ)": 0.64, "rev-vdW-DF2": 0.59, "RPBE": 0.82, "ωB97M-V on a cluster": 0.69}, "agreement": "The slab's 3 methods with dispersion span 0.05 eV, or 8% of r²SCAN+rVV10's value.", "zero_point_term_to_add_eV": {"r²SCAN+rVV10": -0.01}}, {"quantity": "saddle's energy from the gas", "definition": "The energy of saddle 1 less that of the reactants apart. It's negative where the saddle lies below the gas's level. In RPBE and ωB97M-V on a cluster, another of the path's saddles or minima gives a larger value, which is the one given.", "eV": {"r²SCAN+rVV10": -1.07, "HSE06-D3(BJ)": -1.15, "rev-vdW-DF2": -0.93, "RPBE": 0.08, "ωB97M-V on a cluster": -1.11}, "agreement": "The slab's 3 methods with dispersion agree on the sign, and span 0.22 eV, or 21% of r²SCAN+rVV10's value. RPBE, without dispersion, has the opposite sign to r²SCAN+rVV10.", "zero_point_term_to_add_eV": {"r²SCAN+rVV10": 0.02}}, {"quantity": "reverse barrier", "definition": "The energy of saddle 1 less that of the path's end. It's the largest such rise on the way back from the path's end. In RPBE and ωB97M-V on a cluster, another of the path's saddles or minima gives a larger value, which is the one given.", "eV": {"r²SCAN+rVV10": 0.58, "HSE06-D3(BJ)": 0.52, "rev-vdW-DF2": 0.55, "RPBE": 0.52, "ωB97M-V on a cluster": 0.6}, "agreement": "The slab's 3 methods with dispersion span 0.06 eV, or 10% of r²SCAN+rVV10's value.", "zero_point_term_to_add_eV": {"r²SCAN+rVV10": 0.07}}, {"quantity": "adsorption energy", "definition": "The energy of the adsorbed complex less that of the reactants apart. It's negative where the gas binds, before it reacts. Places near the reacting sites were searched, and DFT also began from the lowest pose of a separate search over the whole face.", "eV": {"r²SCAN+rVV10": -1.7, "HSE06-D3(BJ)": -1.79, "rev-vdW-DF2": -1.52, "RPBE": -0.74, "ωB97M-V on a cluster": -1.8}, "agreement": "The slab's 3 methods with dispersion agree on the sign, and span 0.27 eV, or 16% of r²SCAN+rVV10's value. RPBE, without dispersion, has the same sign as r²SCAN+rVV10.", "zero_point_term_to_add_eV": {"r²SCAN+rVV10": 0.03}}, {"quantity": "reaction energy", "definition": "The energy of the products apart less that of the reactants apart. It's negative where the step releases energy. The surface after was relaxed from this path's end, and may not be in its lowest form.", "eV": {"r²SCAN+rVV10": -1.3, "HSE06-D3(BJ)": -1.29, "rev-vdW-DF2": -1.16, "RPBE": -0.5, "ωB97M-V on a cluster": -1.39}, "agreement": "The slab's 3 methods with dispersion agree on the sign, and span 0.14 eV, or 11% of r²SCAN+rVV10's value. RPBE, without dispersion, has the same sign as r²SCAN+rVV10.", "zero_point_term_to_add_eV": {"r²SCAN+rVV10": -0.09}}, {"quantity": "reaction energy before anything leaves", "definition": "The energy of the path's end less that of the reactants apart.", "eV": {"r²SCAN+rVV10": -1.65, "HSE06-D3(BJ)": -1.67, "rev-vdW-DF2": -1.49, "RPBE": -0.44, "ωB97M-V on a cluster": -1.72}, "agreement": "The slab's 3 methods with dispersion agree on the sign, and span 0.18 eV, or 11% of r²SCAN+rVV10's value. RPBE, without dispersion, has the same sign as r²SCAN+rVV10.", "zero_point_term_to_add_eV": {"r²SCAN+rVV10": -0.05}}, {"quantity": "desorption energy of what leaves", "definition": "The energy of the products apart less that of the path's end. It includes the surface's relaxation afterwards, and no barrier to it was searched for.", "eV": {"r²SCAN+rVV10": 0.35, "HSE06-D3(BJ)": 0.38, "rev-vdW-DF2": 0.32, "RPBE": -0.06, "ωB97M-V on a cluster": 0.33}, "agreement": "The slab's 3 methods with dispersion agree on the sign, and span 0.06 eV, or 17% of r²SCAN+rVV10's value. RPBE, without dispersion, has the opposite sign to r²SCAN+rVV10.", "zero_point_term_to_add_eV": {"r²SCAN+rVV10": -0.04}}], "rate_constants": {"about": "log₁₀ of rates in s⁻¹ over one saddle at one site, by harmonic transition-state theory. Each takes its method's energies, and r²SCAN+rVV10's quantum vibrations of the atoms that the zero-point terms cover, with those under 50 cm⁻¹ raised to that. The spread is that of the methods with dispersion. It isn't the whole error, since tunnelling, other paths, anharmonic motion and the other atoms' entropy are left out. None is given where a barrier is too low for the theory, or from a molecule that the method binds by under 3kT. They haven't been checked against measurements, and aren't rates of growth or etching.", "tables": [{"of": "From the adsorbed complex over saddle 1. The molecule can desorb instead, so this doesn't rank gases by how readily they react. In RPBE and ωB97M-V on a cluster another saddle or minimum gives a larger rise, so there the step is probably slower.", "rates": [{"celsius": 100, "log10_per_second": {"r²SCAN+rVV10": 3.6, "HSE06-D3(BJ)": 3.4, "rev-vdW-DF2": 4.2, "RPBE": 2.5, "ωB97M-V on a cluster": 3.6}, "spread_in_decades": 0.8}, {"celsius": 200, "log10_per_second": {"r²SCAN+rVV10": 5.4, "HSE06-D3(BJ)": 5.2, "rev-vdW-DF2": 5.8, "RPBE": 4.5, "ωB97M-V on a cluster": 5.3}, "spread_in_decades": 0.6}, {"celsius": 300, "log10_per_second": {"r²SCAN+rVV10": 6.5, "HSE06-D3(BJ)": 6.4, "rev-vdW-DF2": 6.9, "RPBE": 5.8, "ωB97M-V on a cluster": 6.5}, "spread_in_decades": 0.5}, {"celsius": 400, "log10_per_second": {"r²SCAN+rVV10": 7.3, "HSE06-D3(BJ)": 7.2, "rev-vdW-DF2": 7.6, "RPBE": 6.7, "ωB97M-V on a cluster": 7.3}, "spread_in_decades": 0.4}]}, {"of": "Backwards from the path's end over saddle 1. The molecule can desorb instead, so this doesn't rank gases by how readily they react. In RPBE and ωB97M-V on a cluster another saddle or minimum gives a larger rise, so there the step is probably slower.", "rates": [{"celsius": 100, "log10_per_second": {"r²SCAN+rVV10": 3.1, "HSE06-D3(BJ)": 3.8, "rev-vdW-DF2": 3.4, "RPBE": null, "ωB97M-V on a cluster": 3.5}, "spread_in_decades": 0.7}, {"celsius": 200, "log10_per_second": {"r²SCAN+rVV10": 4.9, "HSE06-D3(BJ)": 5.5, "rev-vdW-DF2": 5.2, "RPBE": null, "ωB97M-V on a cluster": 5.2}, "spread_in_decades": 0.6}, {"celsius": 300, "log10_per_second": {"r²SCAN+rVV10": 6.1, "HSE06-D3(BJ)": 6.6, "rev-vdW-DF2": 6.4, "RPBE": null, "ωB97M-V on a cluster": 6.4}, "spread_in_decades": 0.5}, {"celsius": 400, "log10_per_second": {"r²SCAN+rVV10": 7.0, "HSE06-D3(BJ)": 7.4, "rev-vdW-DF2": 7.2, "RPBE": null, "ωB97M-V on a cluster": 7.2}, "spread_in_decades": 0.4}]}]}, "notes": ["A separate search over sites and conformers found no product of this equation alone that lies more than 0.05 eV below this path's.", "HSE06-D3(BJ)'s exact exchange is on VASP's coarser grid (PRECFOCK = Fast). "], "states": {"about": "All of these are r²SCAN+rVV10's, unless a key names another method. An atom's number is its place in the cell, and a bonded neighbour is any atom within about 1.3 times the sum of the covalent radii, which at a saddle can be a mere contact. Energies count from the surface before the step, with any arriving gas far away. An imaginary wavenumber is from DFT's curvature along a direction that the optimiser's model gave, so its size is roughly a lower limit. Stiff vibrations are the harmonic ones above 1300 cm⁻¹, of the atoms around the reacting bonds alone. A slab's gap and edges are those of the whole thin slab at its k-points, surface states and underside included, so they aren't the material's own. Where a molecule has no bound empty level, its LUMO is a state of its box. The dipole is the whole cell's, and is positive where its positive end is on top. Bader's charges are from VASP's smooth valence density, in basins that critic2 found, and in tests lay up to 0.23 e from those of our DFT code (about 6% of Si's, and 10% of H's). ", "in_order": [{"state": "the surface before the step", "is": "a minimum", "lengths_Å": {"O98–H102": 0.97}, "stiff_vibrations_per_cm": [3705, 3773], "bonded_neighbours_Å": {"O98": "H102 0.97, Si74 1.63", "H102": "O98 0.97", "O105": "H109 0.96, Si81 1.63"}, "bader_charges_e": {"O98": -1.49, "H102": 0.69, "O105": -1.47}, "gap_eV": {"r²SCAN+rVV10": 6.71, "HSE06-D3(BJ)": 7.75}, "band_edges_from_the_vacuum_eV": {"r²SCAN+rVV10": {"highest_filled": -8.31, "lowest_empty": -1.59}, "HSE06-D3(BJ)": {"highest_filled": -9.19, "lowest_empty": -1.44}}, "dipole_e_Å": -0.1}, {"state": "the arriving gas", "is": "a molecule of AlBr₃", "lengths_Å": {"Al113–Br114": 2.22}, "bonded_neighbours_Å": {"Al113": "Br115 2.22, Br116 2.22, Br114 2.22", "Br114": "Al113 2.22"}, "bader_charges_e": {"Al113": 2.26, "Br114": -0.75}, "homo_lumo_gap_eV": {"r²SCAN+rVV10": 5.56, "HSE06-D3(BJ)": 6.13}}, {"state": "the adsorbed complex", "is": "a minimum off the path, the lowest that was found with the gas whole, which may lie at another site", "energy_eV": -1.7, "lengths_Å": {"Al113–Br114": 2.31, "Al113–O108": 1.87, "Al113–H112": 2.41}, "stiff_vibrations_per_cm": [3711, 3770], "bonded_neighbours_Å": {"O108": "H112 0.99, Si84 1.70, Al113 1.87", "H112": "O108 0.99", "Al113": "O108 1.87, Br116 2.24, Br115 2.28, Br114 2.31", "Br114": "Al113 2.31"}, "bader_charges_e": {"O108": -1.57, "H112": 0.72, "Al113": 2.34, "Br114": -0.76, "sum over the atoms from the gas": 0.05}, "gap_eV": {"r²SCAN+rVV10": 5.46, "HSE06-D3(BJ)": 6.19}, "dipole_e_Å": -0.57, "other_bonds_since_the_reactants": "O108–Al113 formed"}, {"state": "the path's start", "is": "a minimum", "energy_eV": -1.57, "lengths_Å": {"H102–Br114": 2.43, "Al113–O98": 4.47, "O98–H102": 0.97, "Al113–O105": 1.87, "Al113–Br114": 2.31}}, {"state": "saddle 1", "is": "a saddle", "energy_eV": -1.07, "lengths_Å": {"H102–Br114": 2.28, "Al113–O98": 2.62, "O98–H102": 0.97, "Al113–O105": 1.94, "Al113–Br114": 2.35}, "angles_deg": {"O98–H102–Br114": 127, "Al113–Br114–H102": 73, "H102–O98–Al113": 87, "Br114–Al113–O98": 73}, "stiff_vibrations_per_cm": [3418, 3541], "bonded_neighbours_Å": {"O98": "H102 0.97, Si74 1.64", "H102": "O98 0.97", "O105": "H109 0.99, Si81 1.69, Al113 1.94", "Al113": "O105 1.94, Br115 2.30, Br116 2.30, Br114 2.35", "Br114": "Al113 2.35"}, "bader_charges_e": {"O98": -1.52, "H102": 0.67, "O105": -1.57, "Al113": 2.35, "Br114": -0.75}, "gap_eV": {"r²SCAN+rVV10": 5.07, "HSE06-D3(BJ)": 5.8}, "dipole_e_Å": -0.68}, {"state": "intermediate 1", "is": "a minimum", "energy_eV": -1.26, "lengths_Å": {"H102–Br114": 2.09, "Al113–O98": 1.96, "O98–H102": 1.01, "Al113–O105": 2.04, "Al113–Br114": 2.45}}, {"state": "saddle 2", "is": "a saddle", "energy_eV": -1.15, "lengths_Å": {"H102–Br114": 1.71, "Al113–O98": 1.83, "O98–H102": 1.19, "Al113–O105": 1.96, "Al113–Br114": 2.85}, "angles_deg": {"O98–H102–Br114": 151, "Al113–Br114–H102": 50, "H102–O98–Al113": 90, "Br114–Al113–O98": 70}, "imaginary_wavenumber_per_cm": 245, "stiff_vibrations_per_cm": [1374, 3379], "bonded_neighbours_Å": {"O98": "H102 1.19, Si74 1.65, Al113 1.83", "H102": "O98 1.19, Br114 1.71", "O105": "H109 0.99, Si81 1.69, Al113 1.96", "Al113": "O98 1.83, O105 1.96, Br115 2.28, Br116 2.29, Br114 2.85", "Br114": "H102 1.71, Al113 2.85"}, "bader_charges_e": {"O98": -1.55, "H102": 0.5, "O105": -1.55, "Al113": 2.39, "Br114": -0.6}, "gap_eV": {"r²SCAN+rVV10": 4.94, "HSE06-D3(BJ)": 5.7}, "dipole_e_Å": -0.74}, {"state": "the path's end", "is": "a minimum", "energy_eV": -1.65, "lengths_Å": {"H102–Br114": 1.44, "Al113–O98": 1.73, "O98–H102": 1.97, "Al113–O105": 1.89, "Al113–Br114": 4.15}, "stiff_vibrations_per_cm": [2398, 3309], "bonded_neighbours_Å": {"O98": "Si74 1.61, Al113 1.73", "H102": "Br114 1.44", "O105": "H109 0.99, Si81 1.71, Al113 1.89", "Al113": "O98 1.73, O105 1.89, Br116 2.27, Br115 2.28", "Br114": "H102 1.44"}, "bader_charges_e": {"O98": -1.62, "H102": 0.21, "O105": -1.56, "Al113": 2.4, "Br114": -0.2}, "gap_eV": {"r²SCAN+rVV10": 5.87, "HSE06-D3(BJ)": 6.65}, "dipole_e_Å": -0.43}, {"state": "the surface after the step", "is": "a minimum", "lengths_Å": {"Al113–O98": 1.71, "Al113–O105": 1.91}, "stiff_vibrations_per_cm": [3383], "bonded_neighbours_Å": {"O98": "Si74 1.60, Al113 1.71", "O105": "H109 0.99, Si81 1.71, Al113 1.91", "Al113": "O98 1.71, O105 1.91, Br116 2.28, Br115 2.28"}, "bader_charges_e": {"O98": -1.63, "O105": -1.55, "Al113": 2.41}, "gap_eV": {"r²SCAN+rVV10": 5.87, "HSE06-D3(BJ)": 6.63}, "band_edges_from_the_vacuum_eV": {"r²SCAN+rVV10": {"highest_filled": -7.82, "lowest_empty": -1.95}, "HSE06-D3(BJ)": {"highest_filled": -8.38, "lowest_empty": -1.75}}, "dipole_e_Å": -0.43}, {"state": "the leaving gas", "is": "a molecule of HBr", "lengths_Å": {"H102–Br114": 1.42}, "stiff_vibrations_per_cm": [2647], "bonded_neighbours_Å": {"H102": "Br114 1.42", "Br114": "H102 1.42"}, "bader_charges_e": {"H102": 0.12, "Br114": -0.12}, "homo_lumo_gap_eV": {"r²SCAN+rVV10": 6.78, "HSE06-D3(BJ)": 7.31}}]}, "structures": {"about": "Positions in Å of the reacting groups and the atoms that hold them, with the vacuum along +z. The slab is periodic in its plane, so two bonded atoms may be printed a cell apart. The minima and saddles are r²SCAN+rVV10's.", "the path's start": "Si74 1.14 10.54 12.39; Si81 5.12 12.17 12.67; O98 1.01 11.16 13.87; H102 1.73 11.40 14.46; O105 5.00 11.28 14.11; H109 5.02 10.29 13.95; Al113 4.94 11.68 15.93; Br114 2.87 12.67 16.19; Br115 5.00 9.60 16.84; Br116 6.64 13.08 16.36", "saddle 1": "Si74 1.27 10.58 12.34; Si81 5.03 12.23 12.69; O98 1.68 11.18 13.81; H102 1.01 11.36 14.49; O105 4.58 11.37 14.07; H109 4.79 10.41 14.04; Al113 3.48 11.82 15.60; Br114 1.37 12.17 16.59; Br115 4.26 9.98 16.75; Br116 4.28 13.98 15.62", "saddle 2": "Si74 1.27 10.60 12.34; Si81 5.01 12.20 12.66; O98 1.66 11.25 13.81; H102 0.80 11.46 14.61; O105 4.53 11.28 14.00; H109 4.84 10.34 13.97; Al113 2.93 11.46 15.11; Br114 0.32 11.84 16.20; Br115 3.31 9.55 16.30; Br116 3.53 13.56 15.79", "the path's end": "Si74 1.25 10.63 12.41; Si81 5.03 12.20 12.63; O98 1.65 11.25 13.85; H102 0.07 11.89 14.86; O105 4.62 11.26 14.00; H109 4.97 10.33 13.95; Al113 2.98 11.28 14.95; Br114 -0.99 12.12 15.80; Br115 3.13 9.37 16.19; Br116 3.13 13.22 16.14"}, "notes_on_the_results": {"doubts": ["Another proposed path, which might be lower, came to nothing in DFT. It reacted in another way first."]}, "run_times": ["search for the step's paths with the learned potential PET-MAD and D3(BJ) (116 atoms): 4,708 s on 16 vCPUs (AMD EPYC).", "first guesses at the step's saddles with the learned potential PET-MAD and D3(BJ) (116 atoms): 636 s on 16 vCPUs (AMD EPYC).", "searches for saddles and their ends with a learned potential, and not DFT, 3 runs (116 atoms): 39 to 264 s each on one shared H100.", "relaxations with a learned potential, and not DFT, 2 runs (114 to 116 atoms): 27 to 56 s each on one shared H100.", "checks of the proposed structures with the learned potential PET-MAD and D3(BJ), 2 runs (116 atoms): 39 to 463 s each on 8 vCPUs (AMD EPYC).", "search for the lowest product with the learned potential PET-MAD and D3(BJ) (116 atoms): 669 s on 16 vCPUs (AMD EPYC).", "single points of a molecule or a capped cluster in HSE06-D3(BJ), ωB97M-V, r²SCAN+rVV10, in a triple-zeta basis, in PySCF, 3 runs (2 to 18 atoms): 24 to 278 s each on 8 vCPUs (Intel Xeon).", "single points of a molecule or a capped cluster in HSE06-D3(BJ), ωB97M-V, r²SCAN+rVV10, in a triple-zeta basis, in PySCF, 5 runs (20 to 22 atoms): 165 to 222 s each on 16 vCPUs (AMD EPYC, Intel Xeon)."]}